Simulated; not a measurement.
{"formula": "La2NiRuO6", "space_group": "P2_1/c", "property": "electronic permittivity and Born charges", "method": {"name": "HSE06 perturbation theory, with the ions held, on the structure from r²SCAN+U (U = 2.4 eV on Ni), in its magnetic order", "program": "dft", "known_error": "In our tests of HSE06 on 15 magnetic insulators, beside four in which it gave no value or didn't finish, the electronic permittivity was typically 6% from the measured one, and no crystal's mean error was much over 10%, except in two compounds of Eu, whose values were 20 and 51% too high, but no tested crystal had a moment on a 4d or 5d metal."}, "notes": ["The indices and the reflectance, at normal incidence, hold well below the gap and above the vibrations, and the polarisability is by Clausius and Mossotti's relation. A single permittivity is a mean over directions, and the single index and the reflectance follow from the mean electronic permittivity. The principal indices are listed lowest first, and the birefringence is their spread.", "Tensors have x along a and y in the plane of a and b, and a Born tensor is that of the atom at its site's listed position, with a row for each direction of the field. An element's sites are numbered in the structure's order.", "The structure's stability wasn't tested in HSE06.", "The remaining notes are on the crystal's structure and ground state.", "r²SCAN+U can choose the wrong magnetic order, or give one to a crystal that really has none."], "caution": "Some of these results are doubtful; see the notes after them.", "structure": {"cell": {"a": 5.594, "b": 5.587, "c": 9.653, "beta": 125.23}, "sites": [["La", "4e", 0.2595, 0.0514, 0.7511], ["Ni", "2a", 0, 0, 0], ["Ru", "2d", 0.5, 0, 0.5], ["O", "4e", 0.1688, 0.0083, 0.2534], ["O", "4e", 0.2498, 0.6993, 0.0412], ["O", "4e", 0.3441, 0.2113, 0.0482]], "relaxed_in": "r²SCAN+U (U = 2.4 eV on Ni)", "starting_structure": "a measured one from the Crystallography Open Database"}, "values": {"electronic_permittivity": 5.45, "refractive_index": 2.33, "principal_refractive_indices": [2.318, 2.338, 2.345], "birefringence": 0.028, "reflectance_below_the_gap": 0.16, "electronic_polarisability_Å3_per_formula_unit": 17.6, "electronic_permittivity_tensor": [[5.48, 0, -0.04], [0, 5.46, 0], [-0.04, 0, 5.39]], "born_charges_e": [{"site": "La", "mean": 4.31, "tensor": [[4.41, -0.33, -0.2], [-0.22, 4.31, 0.08], [0.15, 0.29, 4.2]]}, {"site": "Ni", "mean": 2.51, "tensor": [[2.49, -0.27, 0.34], [0.18, 2.54, 0.06], [-0.28, 0.07, 2.5]]}, {"site": "Ru", "mean": 4.33, "tensor": [[4.65, 0.02, -0.06], [0, 4.01, 0.21], [-0.12, 0.31, 4.32]]}, {"site": "O1", "mean": -2.58, "tensor": [[-2.39, -0.21, -0.41], [-0.23, -1.89, 0.16], [-0.45, 0.13, -3.45]]}, {"site": "O2", "mean": -2.57, "tensor": [[-3.07, 0.68, 0.2], [0.75, -2.5, -0.1], [0.28, -0.02, -2.13]]}, {"site": "O3", "mean": -2.58, "tensor": [[-2.52, -0.63, 0.27], [-0.64, -3.19, 0.5], [0.22, 0.38, -2.03]]}]}, "ground_state": {"method": "r²SCAN+U", "program": "dft", "energy_above_hull_meV_per_atom": 0, "magnetic_order": "ferrimagnetic"}, "notes_on_the_results": {"notes": ["Where the gap without exact exchange is narrow or closed, as it is here, HSE06's electronic permittivity can be far off.", "The remaining notes are on the crystal's structure and ground state.", "Against the structure on which the magnetic orders were first compared, the lowest one's relaxation shifts atoms by up to 0.05 Å.", "The crystal has moments on Ru, which has no U, and in our tests on such compounds so narrow a gap in r²SCAN+U was typically a seventh of HSE06's.", "The ground state leaves out spin–orbit coupling, which is strong on Ru, and can change or remove the moments, and with them the order and any gap."]}, "run_times": {"this_property": ["HSE06 single point (20 atoms, 36 k-points, spin-polarised): 7.6 min on 16 vCPUs (AMD EPYC).", "HSE06 DFPT permittivity and Born charges with their ground state (20 atoms, 36 k-points, spin-polarised): 30 min on 32 vCPUs (AMD EPYC).", "Together these used 18 vCPU-hours."]}}